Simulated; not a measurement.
{"formula": "K2Na3LiI6", "space_group": "C2/m", "property": "orbital make-up of the electronic states", "method": {"name": "r²SCAN+rVV10, with Löwdin's projections of the states", "program": "our DFT code", "known_error": "In our tests on 61 crystals, our DFT code and VASP agreed within 0.05 eV on a centre and 1 point on a share nine times in ten, but another choice of orbitals often changes a share by 10 to 60% of itself, and typically moves a centre by 0.1 eV, or by 0.3 for an early metal's d and 0.7 for a metal's p."}, "notes": ["Our DFT code projects the states on free atoms' orbitals, made orthogonal by Löwdin's method, and our own script averages over energy, so counts and shares are approximate.", "A shell's centre is the mean energy of the middle 80% of its filled states, over all its element's atoms, and its marks are the means around their 10% and 90% points. Its count includes its share of the bonds, so a formally empty shell has one too.", "Energies are from the valence-band top, and states are counted down to −17 eV. A shell may have gaps between its marks, so its centre is a mean and needn't be a level. Weight in a distant band can pull a mark far out, and the centre too.", "The shares of the highest filled and the lowest empty state are means over any states that are degenerate with them. Those within 0.3 eV can differ, since a flatter band nearby can outweigh that state.", "These states are calculated without spin–orbit coupling, which would split I 5p.", "The remaining notes are on the crystal's structure and ground state.", "The gap of a halide in r²SCAN+rVV10 is typically 25 to 35% too narrow, by our tests.", "With spin–orbit coupling a gap in r²SCAN+rVV10 is usually too narrow, so it needn't be nearer the real one than the gap without."], "caution": "Some of these results are doubtful; see the notes after them.", "structure": {"cell": {"a": 20.194, "b": 4.604, "c": 9.347, "beta": 103.29}, "sites": [["K", "4i", 0.334, 0, 0.167], ["Na", "2a", 0, 0, 0], ["Na", "4i", 0.3323, 0, 0.6604], ["Li", "2c", 0, 0, 0.5], ["I", "4i", 0.16, 0, 0.0998], ["I", "4i", 0.163, 0, 0.5665], ["I", "4i", 0.4949, 0, 0.7319]], "relaxed_in": "r²SCAN+rVV10", "starting_structure": "a calculated one from the Alexandria database"}, "values": {"filled_shells": {"K 3p": {"electrons_per_atom": 6.0, "centre_eV": -12.39, "lower_mark_eV": -12.5, "upper_mark_eV": -12.1}, "I 5p": {"electrons_per_atom": 5.7, "centre_eV": -0.89, "lower_mark_eV": -1.8, "upper_mark_eV": -0.3}}, "shares_within_0.3_eV_of_the_valence_band_top_percent": {"I 5p": 99, "the rest": 1}, "shares_within_0.3_eV_of_the_conduction_band_bottom_percent": {"I 5p": 3, "the rest": 97}, "shares_of_the_highest_filled_state_percent": {"I 5p": 99, "the rest": 1}, "shares_of_the_lowest_empty_state_percent": {"the rest": 100}}, "ground_state": {"method": "r²SCAN+rVV10", "program": "our DFT code", "energy_above_hull_meV_per_atom": 29, "magnetic_order": "none"}, "notes_on_the_results": {"notes": ["The highest energy at which K 3p holds most of the states is −12.32 eV, and the next band begins 1.00 eV above that.", "The rest of the states lies in shells that aren't named, such as most elements' outer s, or in no orbital, as between the atoms. At the conduction-band bottom it is so large that the named shells are a poor description. Most metals' empty p shells aren't projected on, so their neighbours' counts and shares take in part of that weight."]}, "run_times": {"this_property": ["Our DFT code, r²SCAN+rVV10 single point with density of states (12 atoms, 108 k-points, 1,014-point k-mesh for the density of states): 60 s on 16 vCPUs (Intel Xeon)."]}}